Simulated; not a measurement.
{"formula": "CuGaTeS", "space_group": "Cc", "property": "dielectric response", "method": {"name": "r²SCAN perturbation theory, at 0 K", "program": "dft"}, "notes": ["In our tests on crystals that have gaps under 1.5 eV and no Pb or Bi, the electronic permittivity was up to 40% off.", "Our six compounds of Cu had electronic permittivities 15 to 38% too high.", "The indices and the reflectance, at normal incidence, hold well below the gap and above the vibrations, and the polarisability is by Clausius and Mossotti's relation. A single permittivity is a mean over directions, and the single index and the reflectance follow from the mean electronic permittivity. The principal indices are listed lowest first, and the birefringence is their spread.", "Tensors have x along a and y in the plane of a and b, and a Born tensor is that of the atom at its site's listed position, with a row for each direction of the field.", "The listed frequencies are harmonic, at Γ and transverse, with each degenerate set given once. Stability away from Γ wasn't calculated.", "The static permittivity is for a cell that keeps its shape, so it leaves out any part from a piezoelectric strain.", "The values leave out spin–orbit coupling.", "The remaining notes are on the crystal's structure and ground state.", "r²SCAN puts Cu's and Ag's filled d levels too high, so such a compound's gap is typically 0.6 to 1.1 eV too narrow, and can close."], "caution": "Some of these results are doubtful; see the notes after them.", "structure": {"cell": {"a": 8.021, "b": 8.025, "c": 6.854, "beta": 124.91}, "sites": [["Cu", "4a", 0, 0.1517, 0], ["Ga", "4a", 0.0433, 0.3916, 0.4996], ["Te", "4a", 0.1456, 0.1189, 0.7502], ["S", "4a", 0.1524, 0.3752, 0.2495]], "relaxed_in": "r²SCAN", "starting_structure": "a calculated one from the Open Quantum Materials Database"}, "values": {"static_permittivity": 12.2, "electronic_permittivity": 9.73, "ionic_permittivity": 2.49, "refractive_index": 3.12, "principal_refractive_indices": [3.093, 3.108, 3.158], "birefringence": 0.065, "reflectance_below_the_gap": 0.265, "electronic_polarisability_Å3_per_formula_unit": 16.1, "static_permittivity_tensor": [[11.8, 0, -0.1], [0, 12.0, 0], [-0.1, 0, 12.9]], "electronic_permittivity_tensor": [[9.63, 0, -0.14], [0, 9.66, 0], [-0.14, 0, 9.91]], "born_charges_e": [{"site": "Cu", "mean": 0.75, "tensor": [[0.8, 0.12, 0.03], [-0.19, 0.76, -0.06], [-0.09, -0.15, 0.7]]}, {"site": "Ga", "mean": 2.71, "tensor": [[2.65, -0.25, -0.06], [0.25, 2.68, 0.02], [0.07, -0.02, 2.81]]}, {"site": "Te", "mean": -1.27, "tensor": [[-1.32, 0.18, -0.51], [0.27, -1.33, 0.19], [-0.47, 0.14, -1.17]]}, {"site": "S", "mean": -2.19, "tensor": [[-2.13, -0.2, 0.54], [-0.34, -2.11, 0.82], [0.5, 0.7, -2.34]]}], "infrared_active_frequencies_cm-1": [71, 71, 90, 91, 98, 103, 140, 142, 159, 160, 182, 189, 190, 206, 215, 269, 269, 292, 309, 318, 320], "permittivity_that_each_adds": [0.0, 0.0, 0.0, 0.14, 0.01, 0.01, 0.02, 0.02, 0.07, 0.15, 0.01, 0.06, 0.05, 0.44, 0.12, 0.18, 0.2, 0.2, 0.26, 0.06, 0.52], "other_optical_frequencies_cm-1": [], "highest_polar_longitudinal_frequency_cm-1": 346}, "ground_state": {"method": "r²SCAN", "program": "dft", "energy_above_hull_meV_per_atom": 40, "magnetic_order": "none"}, "notes_on_the_results": {"notes": ["The k-mesh may be coarse for the vibrations. It wasn't refined further, since a small error in their forces would change the static permittivity by under 4%.", "The least direct gap is only 0.92 eV in r²SCAN, whose gaps are usually too narrow, so the electronic permittivity and the figures that follow from it may be too large. In our tests r²SCAN's ε∞ was 7% above measurement in GaAs, but 29% in Cu₂O, whose band edge has d states.", "Of the 2.49 that the ions add to the mean permittivity, 0.52 comes from the vibration at 320 cm⁻¹ (kinetic energy 79% S and 20% Ga), 0.44 from that at 206 cm⁻¹ (60% Ga and 39% Te) and 0.26 from that at 309 cm⁻¹ (90% S and 10% Ga). The lowest vibration that adds 0.1 or more is at 91 cm⁻¹ (55% Cu, 20% Te and 17% Ga), and adds 0.14. The polar vibrations' mean frequency, weighted by what each adds and taken over inverse squares, is 203 cm⁻¹.", "The lowest optical vibration's kinetic energy is 47% Cu, 39% Te and 11% Ga, and the highest one's 79% S and 20% Ga."], "on_the_method": {"known_error": "In our tests against measurements, in r²SCAN, electronic permittivities over 5, in transition metals' compounds, were typically 16% too high (12 crystals), and static ones under 20 in those compounds were 13% off (10, mostly measured at room temperature)."}}, "run_times": {"this_property": ["r²SCAN DFPT Γ-point phonons, permittivity and Born charges with their ground state (8 atoms, 128 k-points, further k-points of its own for the field's response): 3.0 min on 16 vCPUs (AMD EPYC)."]}}